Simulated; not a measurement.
{"formula": "Ca2YGaO", "space_group": "P4/mmm", "property": "orbital make-up of the electronic states", "method": {"name": "r²SCAN, with Löwdin's projections of the states", "program": "our DFT code", "known_error": "In our tests on 61 crystals, our DFT code and VASP agreed within 0.05 eV on a centre and 1 point on a share nine times in ten, but another choice of orbitals often changes a share by 10 to 60% of itself, and typically moves a centre by 0.1 eV, or by 0.3 for an early metal's d and 0.7 for a metal's p."}, "notes": ["Our DFT code projects the states on free atoms' orbitals, made orthogonal by Löwdin's method, and our own script averages over energy, so counts and shares are approximate.", "A shell's centre is the mean energy of the middle 80% of its filled states, over all its element's atoms, and its marks are the means around their 10% and 90% points. Its count includes its share of the bonds, so a formally empty shell has one too.", "What a shell has below the lowest energy that is counted, as in the 2s bands of N, O and F, is left out, so its count can be short.", "Energies are from the Fermi level, and states are counted down to −12 eV, or −17 for Ga 4s. A shell may have gaps between its marks, so its centre is a mean and needn't be a level. Weight in a distant band can pull a mark far out, and the centre too.", "Densities of states are of both spins, and are converged to about 5%, except beside narrow peaks and in dips. Those at the Fermi level are averaged over about 0.1 eV, so beside a steep edge they take in its tail.", "The rest of the states lies in shells that aren't named, such as most elements' outer s, or in no orbital, as between the atoms. Most metals' empty p shells aren't projected on, so their neighbours' counts and shares take in part of that weight.", "The empty d shell of Ca is projected on for the shares, and not for the counts.", "The d shells of Ca and Y are wide enough to take in part of the neighbours' states, so their weight in the filled states and at the Fermi level can be too high."], "caution": "The crystal's structure or ground state is in some doubt; see the notes after the results.", "values": {"filled_shells": {"Y 4d": {"electrons_per_atom": 1.9, "centre_eV": -2.34, "lower_mark_eV": -6.1, "upper_mark_eV": -0.6}, "Ga 4s": {"electrons_per_atom": 1.4, "centre_eV": -5.91, "lower_mark_eV": -6.6, "upper_mark_eV": -4.8}, "Ga 4p": {"electrons_per_atom": 3.3, "centre_eV": -1.34, "lower_mark_eV": -2.3, "upper_mark_eV": -0.6}, "O 2p": {"electrons_per_atom": 5.2, "centre_eV": -5.82, "lower_mark_eV": -6.5, "upper_mark_eV": -5.3}}, "states_at_the_fermi_level_per_eV_per_atom": 0.084, "mean_states_per_eV_per_atom_in_ranges_from_the_fermi_level": {"−1.5 to 0 eV": 0.49, "−0.3 to 0 eV": 0.072, "0 to 0.3 eV": 0.15, "0 to 1.5 eV": 0.51}, "shares_at_the_fermi_level_percent": {"Ca 3d": 44, "Y 4d": 40, "Ga 4p": 12, "the rest": 3}, "states_at_the_fermi_level_per_eV_per_atom_of_its_element": {"Ca 3d": 0.092, "Y 4d": 0.17, "Ga 4s": 0.002, "Ga 4p": 0.05, "O 2p": 0.001}}, "structure": {"cell": {"a": 4.687, "c": 4.797}, "sites": [["Ca", "2e", 0, 0.5, 0.5], ["Y", "1a", 0, 0, 0], ["Ga", "1c", 0.5, 0.5, 0], ["O", "1b", 0, 0, 0.5]], "relaxed_in": "r²SCAN", "starting_structure": "a calculated one from the Alexandria database"}, "ground_state": {"method": "r²SCAN", "program": "our DFT code", "energy_above_hull_meV_per_atom": 32, "magnetic_order": "none"}, "notes_on_the_results": {"notes": ["Within 1.5 eV of the Fermi level the density of states, per eV and atom and averaged over about 0.1 eV, is highest (1.08) at −0.90 eV. It stays above half of that from −1.08 to −0.58 eV. Within 1.5 eV of the Fermi level it is lowest (0.059) at −0.10 eV.", "The remaining notes are on the crystal's structure and ground state.", "The ground state's bands, in r²SCAN, touch or overlap only slightly, and that functional can close a real gap."]}, "run_times": {"this_property": ["Our DFT code, r²SCAN single point with density of states, 2 runs (5 atoms, 8×8×8 k-mesh, 14×14×14 k-mesh for the density of states): 28 s each on 4 vCPUs (AMD EPYC).", "Of these, the runs added for the analysis of the shells (methods run: r²SCAN) used 1.9 vCPU-minutes.", "Of these, the runs added for the analysis of the Fermi level (methods run: r²SCAN) used 1.9 vCPU-minutes.", "A calculation may also rest on runs that weren't added for it."]}}